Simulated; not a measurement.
{"formula": "CuWO4", "space_group": "P2/c", "property": "band gap", "method": {"name": "HSE06, without phonons or spin–orbit coupling, but for the values that name the coupling", "program": "dft", "known_error": "In our tests on nine magnetic oxides of copper, HSE06's gap was always wider than the measured one, by 1.4 eV on average."}, "notes": ["Whether the gap is direct is judged in the zone of the magnetic cell, which is twice as large as the crystal's primitive cell and folds its bands.", "Excitations within a partly filled d shell can absorb light far below this gap.", "That is with the moments along c, and is only an estimate, since a magnet's band edges may be other states in the two methods.", "The remaining notes are on the crystal's structure and ground state.", "r²SCAN can choose the wrong magnetic order, or give one to a crystal that really has none."], "caution": "The crystal's structure or ground state is in some doubt; see the notes after the results.", "values": {"band_gap_eV": 3.37, "gap_type": "indirect", "least_direct_gap_eV": 3.42, "band_gap_with_spin_orbit_eV": 3.36, "sizes_of_the_largest_moments_within_atomic_spheres_μB": {"Cu": 0.78}}, "measured": ["Measured on CuWO4 (triclinic, wolframite-related, P-1): band gap 2.3 eV (300 K, optical absorption).", "Measured on CuWO4 (phase not stated): band gap 2.3 eV (approximate, n-type).", "Measured on CuWO4 (P-1): ordered moment 0.67 μB (for Cu).", "Measured on CuWO4 (triclinic cuproscheelite, P-1): ordered moment 0.67 μB (for Cu)."], "structure": {"cell": {"a": 4.681, "b": 5.512, "c": 5.071, "beta": 95.15}, "sites": [["Cu", "2e", 0, 0.1639, 0.25], ["W", "2f", 0.5, 0.6854, 0.25], ["O", "4g", 0.2492, 0.1091, 0.8701], ["O", "4g", 0.2802, 0.3923, 0.4213]], "relaxed_in": "r²SCAN", "starting_structure": "a calculated one from the Materials Project"}, "ground_state": {"method": "r²SCAN", "program": "dft", "energy_above_hull_meV_per_atom": 16, "band_gap_eV": 0.94, "band_gap_with_spin_orbit_eV": 0.93, "magnetic_order": "antiferromagnetic"}, "notes_on_the_results": {"notes": ["The gap with spin–orbit coupling is HSE06's, less the 0.01 eV that the coupling takes from the gap in r²SCAN on this structure.", "The remaining notes are on the crystal's structure and ground state.", "Another structure of this formula, a measured one (COD 2101692) in space group P-1, lies 11 meV per atom below the crystal."]}, "run_times": {"this_property": ["HSE06 single point with band energies (24 atoms, 30 k-points, bands at 3 k-points, spin-polarised): 4.6 min on 16 vCPUs (AMD EPYC)."]}}